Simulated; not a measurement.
{"formula": "AgBS2", "space_group": "R3c", "property": "Seebeck coefficient against doping and temperature", "of": {"carriers": "electrons"}, "method": {"name": "Boltzmann equation at a constant relaxation time, on r²SCAN's bands with spin–orbit coupling", "program": "The DFT code and BoltzTraP2 26.3.1", "known_error": "In our only tests with gaps over 1 eV in r²SCAN, on three oxides and TiCoSb, whose gaps reach 2.2 eV, it fell short of all 14 measured coefficients, typically by a third."}, "notes": ["BoltzTraP2 interpolated the bands from 83 k-points that symmetry leaves distinct, and misses further points near the edges by about 3 meV.", "Each mass is that of one parabolic band with as many electrons and the same conductivity or Seebeck coefficient.", "The values without an axis are for grains of all orientations side by side.", "While one sign of carrier conducts, the coefficient depends on how the relaxation time changes with energy, and not on its length. The second set of values has scattering in proportion to the density of states, which in doped crystals missed measurements by more, nearly always falling short, and sometimes had the wrong sign.", "The highest power factor is sought among the dopings of 10¹⁷ to 10²¹ per cm³ that give the coefficient the carriers' own sign, and leave the Fermi level within 0.5 eV of the gap.", "Doping only moves the Fermi level in the static crystal's bands, which is crude at 10²¹ per cm³. Phonon drag and polarons are left out, and whether the crystal can be so doped or so heated isn't calculated.", "The remaining notes are on the crystal's structure and ground state.", "r²SCAN puts Cu's and Ag's filled d levels too high, so such a compound's gap is typically 0.6 to 1.1 eV too narrow, and can close."], "caution": "The crystal's structure or ground state is in some doubt; see the notes after the results.", "values": {"net_doping_per_cm3": [1e+18, 1e+19, 1e+20, 1e+21], "seebeck_coefficient_microvolt_per_K": {"300 K": [-663, -465, -270, -97], "600 K": [-733, -534, -336, -141], "900 K": [-764, -566, -368, -169]}, "seebeck_coefficient_with_scattering_by_density_of_states_microvolt_per_K": {"300 K": [-604, -406, -215, -58], "600 K": [-695, -496, -300, -116], "900 K": [-748, -550, -352, -165]}, "seebeck_coefficient_by_axis_microvolt_per_K": {"a": {"300 K": [-655, -457, -263, -94], "600 K": [-726, -528, -330, -134], "900 K": [-754, -556, -358, -157]}, "c": {"300 K": [-673, -475, -279, -101], "600 K": [-741, -543, -345, -150], "900 K": [-775, -577, -379, -181]}}, "conductivity_over_relaxation_time_1e18_per_ohm_m_s": {"300 K": [0.016, 0.16, 1.5, 12], "600 K": [0.011, 0.11, 1.1, 9.1], "900 K": [0.0083, 0.083, 0.82, 7.2]}, "conductivity_over_relaxation_time_by_axis_1e18_per_ohm_m_s": {"a": {"300 K": [0.014, 0.14, 1.3, 9.9], "600 K": [0.009, 0.09, 0.88, 7.3], "900 K": [0.0066, 0.066, 0.64, 5.5]}, "c": {"300 K": [0.02, 0.2, 2.0, 17], "600 K": [0.015, 0.15, 1.5, 13], "900 K": [0.012, 0.12, 1.2, 10]}}, "fermi_level_above_the_conduction_band_bottom_eV": {"300 K": [-0.14, -0.08, -0.02, 0.07], "600 K": [-0.34, -0.22, -0.1, 0.04], "900 K": [-0.55, -0.38, -0.2, 0.0]}, "conductivity_mass_in_electron_masses": {"300 K": [1.8, 1.8, 1.9, 2.3], "600 K": [2.6, 2.6, 2.6, 3.1], "900 K": [3.4, 3.4, 3.4, 3.9]}, "seebeck_mass_in_electron_masses": {"300 K": [3.7, 3.7, 3.7, 3.5], "600 K": [3.2, 3.2, 3.2, 2.8], "900 K": [2.7, 2.7, 2.7, 2.4]}, "highest_power_factor_over_relaxation_time_1e10_W_per_m_K2_s": {"300 K": 14, "600 K": 20, "900 K": 21}, "doping_at_that_power_factor_per_cm3": {"300 K": 4e+20, "600 K": 6e+20, "900 K": 7e+20}, "seebeck_coefficient_at_that_power_factor_microvolt_per_K": {"300 K": -164, "600 K": -186, "900 K": -195}, "gap_of_these_bands_eV": 2.29}, "structure": {"cell": {"a": 15.517, "c": 7.322}, "sites": [["Ag", "18b", 0.0131, 0.4686, 0], ["B", "18b", 0.021, 0.1208, 0.6265], ["S", "18b", 0.0429, 0.2461, 0.6417], ["S", "18b", 0.131, 0.0229, 0.1217]], "relaxed_in": "r²SCAN", "starting_structure": "a guess, made by putting other elements into another crystal's structure, and relaxing or resizing it with learned potentials"}, "ground_state": {"method": "r²SCAN", "program": "dft", "energy_above_hull_meV_per_atom": 0, "magnetic_order": "none"}, "notes_on_the_results": {"notes": ["The bands have a gap of 2.29 eV, against a gap of 2.32 eV without spin–orbit coupling.", "Within 0.3 eV of their bottom, the conduction bands have minima at a point near k = (0.02, 0.3, 0.27) (6 valleys) and at Γ (one valley, 0.26 eV higher). Here k is in the reciprocal axes of the conventional cell. Valleys with a barrier of under 15 meV between them count as one.", "The remaining notes are on the crystal's structure and ground state.", "Only estimates put some other structures of this formula higher, so one may still be lower. They rest partly on stored DFT results in the DFT code's r²SCAN+rVV10, shifted by a fit to the scale of the DFT code's r²SCAN, and partly on a structure that a learned potential relaxed, and DFT didn't."]}, "run_times": {"this_property": ["r²SCAN+SOC single point with band energies, 3 runs (24 atoms, 28 k-points): from 22 s (bands at 5 k-points) to 2.1 min (bands at 96 k-points) on 16 vCPUs (AMD EPYC), summing to 3.0 min.", "BoltzTraP2, band interpolation and Boltzmann transport (24 atoms, 28 bands, 83 irreducible k-points): 6 s on 4 vCPUs (AMD EPYC).", "BoltzTraP2, band interpolation and search for valleys (24 atoms, 28 bands, 83 irreducible k-points): 3 s on 4 vCPUs (AMD EPYC).", "Together these used 49 vCPU-minutes."]}}